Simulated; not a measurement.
{"conductor": "Co (fcc)", "space_group": "Fm-3m (225)", "shape": "a free-standing wire along [111]", "atoms_in_the_bare_cut's_repeat": "Co10", "nominal_diameter_nm_at_PBEsol's_lattice": 0.47, "series": ["The wires of Co (fcc) along [111]"], "about": "The ballistic conductance counts the channels that are open along the current, with the atoms at rest. It's the most that this perfect periodic structure could pass, with ideal contacts, and isn't a resistivity: a real line conducts far less once it's longer than a mean free path, and roughness can scatter its surface's states most.", "method": "Plane-wave PAW DFT in VASP, in PBEsol, r²SCAN and RPBE, at 450 eV, with the datasets Co, about 11 Å of vacuum and no dipole correction. The structure is PBEsol's, and in r²SCAN and RPBE it's scaled evenly to that method's own bulk volume, without being relaxed again. The self-consistent run, which gives the work function, has a Gaussian smearing of 0.06 eV, and k-points that span 60 Å or more. In its fixed potential we took the bands and their slopes at 44 k-points in PBEsol, on a mesh that is 4 times as fine near the Fermi level. Our own script then continued each level linearly across its cell of that mesh, found the chemical potential at 300 K, and averaged the number of open channels over the electrons' energies. The bulk's values are calculated likewise, along the same direction. The nominal diameter and cross-section are those of a cylinder that holds the conductor's atoms at the bulk's mean volume for an atom. The excess energy is at 0 K, over as much of the bulk crystal as its atoms make. 1 fΩ m² is 10⁻¹⁵ Ω m², and one quantum is 77.5 µS.", "structure_found_by": "Of the round cuts of about this diameter through the crystal, we took the one that breaks the fewest bonds for its girth, by a count of bonds and not by DFT. It keeps PBEsol's bulk lattice along its axis, in the shortest repeat. PBEsol relaxed all its atoms, both as cut and from a shaken start with no symmetry. The shaken one ended no lower, to within 5 meV, so PBEsol then relaxed the other. Longer repeats and other packings weren't searched, so it needn't be the lowest form, and a real wire might reconstruct or break up. PBEsol's relaxation has 0.1 eV of smearing, and k-points that span 80 Å or more. With those it also tried a start with parallel moments and one with mixed signs, and larger moments where a start didn't settle. As in the bulk, it was relaxed with moments, and the lowest state was kept. The other methods start from its moments. Each method's final run also started from larger moments, whose state is taken, with no further relaxation, if it's over 3 meV lower. PBEsol was also searched again with its final run's settings, from parallel and mixed moments, and the lowest settled state is taken if it's over 3 meV lower, in that method alone and with no further relaxation. Another magnetic order may be lower still.", "tests": "Our sums gave free electrons' exact conductance within 1% in one, two and three dimensions, but they can miscount at a node or a small gap, usually upwards, unless the mesh there is very fine. Several metals' bulk conductances are within about 1% of those that a second code, our DFT code, gave by another method, and CoSi's and CuAl2's within 3%. A finer mesh moved most tested bulks' by at most about 1%. In six wires, of Cu, Ru, Mo, NiAl, CoSi and NbAs, a cutoff of 600 eV, 5 Å more vacuum or denser k-points in the self-consistent run moved r²SCAN's conductance by at most 1.3%, its excess energy by 0.2% and its work function by 0.09 eV (2%). Two other settings matter more. ", "lab_check": "The conductance hasn't been checked against measurements. The work functions missed our check, on 24 clean faces of ten elements, in films of 1.5 nm or more, against Derry, Kern and Worth's recommended values (as arXiv:1902.07811 quotes them). On average r²SCAN's were 0.28 eV (5.9%) off, PBEsol's 0.20 eV (4.2%) and RPBE's 0.41 eV (8.7%), mostly too low, where our mark was 5%. Their changes between faces were 38 to 43% off, against a mark of 35%, though about 89% had the right sign.", "doubts": ["Some of these results are doubtful; see the notes after them."], "results": {"PBEsol": {"ballistic_conductance_along": {"[111]": {"in_quanta_of_2e2_over_h": 2.66, "per_area_of_the_cross_section_per_fOhm_m2": 1.19, "the_bulk's_per_fOhm_m2": 1.64, "over_the_bulk's": 0.728, "quanta_with_the_chemical_potential_shifted_by_eV": {"-0.2": 2.31, "-0.1": 2.32, "+0.1": 2.85, "+0.2": 2.7}, "percent_in_the_up_spin": 56, "conductivity_over_the_bulk's_if_all_states_had_one_lifetime": 0.95}}, "density_of_states_at_the_chemical_potential_per_eV_and_atom_of_the_conductor": 0.873, "the_bulk's_density_of_states": 1.17, "work_function_eV": 4.27, "excess_energy_eV_per_atom": 1.668, "excess_energy_per_nominal_surface_J_m2": 3.02, "moments_in_the_atoms'_spheres_muB": {"least": 1.82, "most": 1.9, "sum": 18.66}}, "r²SCAN": {"lengths_scaled_by": 1.0144, "ballistic_conductance_along": {"[111]": {"in_quanta_of_2e2_over_h": 2.46, "per_area_of_the_cross_section_per_fOhm_m2": 1.07, "the_bulk's_per_fOhm_m2": 1.23, "over_the_bulk's": 0.869, "quanta_with_the_chemical_potential_shifted_by_eV": {"-0.2": 2.33, "-0.1": 2.39, "+0.1": 2.02, "+0.2": 1.77}, "percent_in_the_up_spin": 61, "conductivity_over_the_bulk's_if_all_states_had_one_lifetime": 0.968}}, "density_of_states_at_the_chemical_potential_per_eV_and_atom_of_the_conductor": 0.765, "the_bulk's_density_of_states": 0.623, "work_function_eV": 4.15, "excess_energy_eV_per_atom": 1.566, "excess_energy_per_nominal_surface_J_m2": 2.76, "moments_in_the_atoms'_spheres_muB": {"least": 1.98, "most": 2.02, "sum": 20.02}}, "RPBE": {"lengths_scaled_by": 1.0254, "ballistic_conductance_along": {"[111]": {"in_quanta_of_2e2_over_h": 2.7, "per_area_of_the_cross_section_per_fOhm_m2": 1.15, "the_bulk's_per_fOhm_m2": 1.56, "over_the_bulk's": 0.738, "quanta_with_the_chemical_potential_shifted_by_eV": {"-0.2": 2.82, "-0.1": 2.33, "+0.1": 2.79, "+0.2": 2.52}, "percent_in_the_up_spin": 56, "conductivity_over_the_bulk's_if_all_states_had_one_lifetime": 0.966}}, "density_of_states_at_the_chemical_potential_per_eV_and_atom_of_the_conductor": 0.869, "the_bulk's_density_of_states": 1.24, "work_function_eV": 4.0, "excess_energy_eV_per_atom": 1.302, "excess_energy_per_nominal_surface_J_m2": 2.24, "moments_in_the_atoms'_spheres_muB": {"least": 1.86, "most": 1.93, "sum": 19.0}}}, "agreement_on_the_conductance_per_area": {"[111]": {"range_across_methods_as_percent_of_their_mean": 11, "it_is": "below the bulk's in every method"}}, "inside_the_wire": {"about": "In PBEsol. The shares of the conductance along [111] weigh each state by its projections on the atoms' spheres, which favour d orbitals.", "a_bond_joins_atoms_of_the_ideal_cut_within_A": 2.94, "percent_of_the_bulk's_bonds_lost": 50, "mean_change_in_a_bond's_length_percent": -3.3, "widest_distance_across_between_nuclei_A": 3.8, "percent_of_atoms_that_lost_a_bond": 100, "percent_of_the_conductance_on_those": 100}, "structure_in_PBEsol": {"repeat_A": [[5.9969, 0.0, 0.0]], "currents'_directions": {"[111]": [1.0, 0.0, 0.0]}, "atoms_A": [["Co", 4.269, 3.239, 7.553], ["Co", 1.727, 4.361, 5.61], ["Co", 0.0, 2.817, 6.014], ["Co", 0.0, 4.783, 7.149], ["Co", 2.218, 2.384, 6.747], ["Co", 3.779, 3.235, 5.272], ["Co", 3.779, 5.216, 6.416], ["Co", 2.218, 4.365, 7.891], ["Co", -0.523, 4.755, 4.928], ["Co", 0.523, 2.845, 8.236]], "their_moments_muB": [1.8, 1.8, 1.84, 1.84, 1.89, 1.89, 1.89, 1.89, 1.85, 1.85]}, "notes_on_the_results": {"doubts": ["An atom moved by 0.6 Å from the ideal cut, so this has partly rebuilt itself, and may no longer have the named faces or the crystal's packing.", "A start with moments didn't settle or gave no result, so a lower magnetic state may be missed.", "In PBEsol a start from larger moments didn't settle or gave no result.", "In r²SCAN the density hadn't fully settled after three restarts, which can move the work function by tenths of an eV."]}, "run_times": ["PBEsol relaxation of a bulk crystal, in VASP, 2 runs (1 atoms): 10 to 25 s each on 16 vCPUs (AMD EPYC).", "PBEsol bands of a bulk crystal, in VASP (1 atoms): 62 s on 16 vCPUs (AMD EPYC).", "r²SCAN relaxation of a bulk crystal, in VASP, 2 runs (1 atoms): 33 to 88 s each on 16 vCPUs (AMD EPYC, Intel Xeon).", "r²SCAN bands of a bulk crystal, in VASP (1 atoms): 615 s on 16 vCPUs (Intel Xeon).", "RPBE relaxation of a bulk crystal, in VASP, 2 runs (1 atoms): 8 to 26 s each on 16 vCPUs (AMD EPYC, Intel Xeon).", "RPBE bands of a bulk crystal, in VASP (1 atoms): 93 s on 16 vCPUs (AMD EPYC).", "PBEsol relaxation of a wire, in VASP, 3 runs (10 atoms): 180 to 1,192 s each on 16 vCPUs (AMD EPYC).", "PBEsol single point of a wire, in VASP, 5 runs (10 atoms): 142 to 2,386 s each on 16 vCPUs (AMD EPYC, Intel Xeon).", "single point or bands in VASP, with no result: 3,239 s on 16 vCPUs (AMD EPYC).", "PBEsol bands of a wire, in VASP (10 atoms): 860 s on 16 vCPUs (AMD EPYC).", "PBEsol single point of a bulk crystal, in VASP (1 atoms): 69 s on 16 vCPUs (AMD EPYC).", "r²SCAN bands of a wire, in VASP (10 atoms): 2,210 s on 32 vCPUs (AMD EPYC).", "r²SCAN single point of a wire, in VASP (10 atoms): 553 s on 32 vCPUs (AMD EPYC).", "r²SCAN single point of a bulk crystal, in VASP (1 atoms): 158 s on 16 vCPUs (AMD EPYC).", "RPBE bands of a wire, in VASP (10 atoms): 347 s on 32 vCPUs (AMD EPYC).", "RPBE single point of a wire, in VASP (10 atoms): 152 s on 32 vCPUs (AMD EPYC).", "RPBE single point of a bulk crystal, in VASP (1 atoms): 63 s on 16 vCPUs (AMD EPYC)."]}